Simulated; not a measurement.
{"title": "the dangling bond of (*Ge)(*GeH)₂Ge• taking F from CH₃F, on Ge(110), with one H on each top Ge atom", "sort": "a dangling bond's halogenation", "process": "chemical etching, by neutral molecules or atoms in a vacuum, with no ions, light or solvent", "equation": "(*Ge)(*GeH)₂Ge• + CH₃F(g) → (*Ge)(*GeH)₂GeF + CH₃(g)", "notation": "A star marks an atom that is bound to the rest of the solid, a dot a dangling bond, and (g) one molecule or atom in the gas.", "surface": "Ge(110), with one H on each top Ge atom. On the reacting Ge atom, H was taken off, which leaves a dangling bond.", "molecules": ["CH₃F, fluoromethane"], "series": [{"series": "A dangling bond takes a halogen from a molecule (the surface: Ge(110), with one H on each top Ge atom; the site: 1; the atom's end groups: none; the atom's bonds to the solid: 3)", "what_changes": "the etchant", "here": "CH₃F"}, {"series": "A dangling bond takes a halogen from a molecule (the etchant: CH₃F; the atom's end groups: none; the atom's bonds to the solid: 3)", "what_changes": "the surface and its site", "here": "Ge(110), with one H on each top Ge atom; site 1; (*Ge)(*GeH)₂Ge"}], "method": {"slab": "The slab was cut from the bulk crystal, with 5 atomic layers and an H-capped back. The lowest layer and its H are held. For this record DFT relaxed all but the 24 held atoms of the slab's 83 (Ge₆₀H₂₃), in a periodic cell of 12.00 by 11.31 Å at 90° (1.36 nm²) that is 27.5 Å high. The cell's sides and the held atoms' places were set beforehand, with our DFT code, another plane-wave PAW code.", "dft": "Plane-wave PAW DFT in VASP 6.6.1, with a cutoff of 500 eV, a 2×2 mesh of k-points shifted from Γ by 0.5 and 0.5 of a step, Gaussian smearing of 0.01 eV and a dipole correction. Each gas is one molecule in a box, at the same cutoff. The PAW datasets are VASP's C_GW_new, F_GW_new, Ge_GW, Ge_d and H_GW, whose projectors are applied in real space on slabs. Of an element's two, the one with the d shell as valence is for its atoms in the bonds that the search named, those that leave, those bound to N, O or F before the step, and a gas's. Structures were converged on r²SCAN+rVV10's own forces, to 0.045 eV/Å unless a doubt says otherwise, by our optimiser, in which a learned potential only chooses the next point. Each energy is then a single point from a fresh start, with its total moment held at a whole number. Where a closed shell on a slab had orbitals that polarise easily, or a narrow gap, a start with opposed moments was tried too, and a triplet if that won, if the gap was narrow or, in r²SCAN+rVV10, if one atom had filled and empty levels close together. A molecule with a small gap was tried at other total moments. Other methods began from r²SCAN+rVV10's moments, and on a slab kept an open shell's total. The lowest state is given, and that search can miss a lower one. The values in HSE06-D3(BJ), rev-vdW-DF2 and RPBE are such single points on r²SCAN+rVV10's structures, and not those methods' own minima or saddles. RPBE has no dispersion term, so can put a state that dispersion binds, as it does a large adsorbed molecule, far too high. Short launches in RPBE start each run, seed its spins, and print the charges of r²SCAN+rVV10's orbitals, which they then hold still. Their energies and forces, of which VASP can warn, aren't used. HSE06's exact exchange is on VASP's coarser grid (PRECFOCK = Fast), which by an estimate puts about 1% of such cases off by 0.02 to 0.05 eV, or over 10% of a small value.", "search": "Paths were searched with the potential PET-MAD (PET-MAD-S 1.6, learned from r²SCAN without spin), with D3(BJ) added. From 1 choice of reacting atoms it relaxed 112 poses with the bonds half made, tried to climb from 16 of them to saddles, and drove the bonds from 10 other starts, and found 17 paths, repeats included. One of the lowest paths was then tried in DFT. Each saddle has a negative curvature in DFT, and was followed down on both sides. A lower path, or another reaction altogether, may exist. Any barrier between the gas and the path's start wasn't searched for in DFT. Beside those counts, a second search from 40 new starts, with another learned potential, offered DFT one further path. The path that is given came from it. The lowest product was also sought by a second search, from new starts.", "clusters": "A value “on a cluster” is the slab's in HSE06-D3(BJ), plus the named method's less HSE06-D3(BJ)'s on CH12FGe4, which is cut from each structure around the reacting atoms, with H on its 7 cut bonds. A gas is its own cluster. Those runs are PySCF's, all-electron and scalar-relativistic (X2C), with density fitting and no counterpoise correction. The functionals are in x2c-TZVPPall with added diffuse functions, and the VV10 and rVV10 terms are evaluated on densities that were converged without them. CCSD(T) is on restricted Hartree–Fock orbitals in x2c-TZVPPall, with a frozen core, and without the empty natural orbitals that MP2 and HSE06 hardly fill. MP2 adds those orbitals and the step to x2c-QZVPPall with diffuse functions, without extrapolating. Whatever the cluster leaves out, such as most of a molecule's binding by dispersion, stays the hybrid's. As a test of the cut, the change from r²SCAN+rVV10 to HSE06-D3(BJ) in the barrier differs by 0.00 eV between cluster and slab, or 1% of that value. In six steps of deposition, ωB97M-V's values on a cluster lay a mean 0.07 eV (6%) from its values on the whole slab in our DFT code, mostly binding more, and 0.19 eV (25%) for one adsorption.", "zero_point_terms": "They are harmonic, from the vibrations of 11 atoms at and around the reacting bonds, with all the others held. DFT's are from central differences of 0.03 Å, which soften the turning of an X–H, so that a free H₂'s or HF's reads up to about 200i cm⁻¹. "}, "known_errors": ["For five abstractions of H from silanes and germane by H or Br atoms in the gas, whose measured activation energies are 0.03 to 0.22 eV, r²SCAN+rVV10 and HSE06-D3(BJ) gave no barrier, and CCSD(T) on r²SCAN+rVV10's paths was 67% too low, so all missed our mark. These checks, and any counts of repeated searches, are from calculations in our DFT code, another code. The quickest 26 of 28 steps that were searched afresh in both codes had the same sort of outcome, though in one a search found only a part of the path. Their r²SCAN+rVV10 barriers and other energies differed by a mean 0.018 eV (under 2%), and by at most 0.05 eV but for two reaction energies (0.13 and 0.28 eV), whose searches probably found different products. The other 2 weren't compared.", "In a random 44 steps with a whole barrier, a harder search from another seed moved that by a mean 0.04 eV (3%), and lowered no highest saddle by over 0.05 eV, but in two it found only a barrier 0.3 or 0.5 eV (5 or 48%) higher. Of eight with a partial or stray path, it lowered one by 1.05 eV (75% of those barriers' mean). Of 11 with no barrier, it gave a saddle in one. ", "Energies are electronic ones, extrapolated to no smearing, with no zero-point, thermal or entropy terms and no spin–orbit coupling. They hold for this slab and coverage, and the slab's size wasn't varied for this case."], "doubts": ["Semilocal DFT spreads an unpaired electron too widely, which usually lowers a radical's barriers, and can remove them."], "reacting_bonds": {"mechanism_searched": "The reacting Ge atom takes F from the molecule, whose rest leaves as a radical. Its taking H instead wasn't searched, and may be easier.", "site_and_mechanism": "directly", "bonds_to_form": ["Ge49–F88"], "bonds_to_break": ["F88–C84"]}, "outcome": "One saddle was found on the path.", "values": [{"quantity": "barrier", "definition": "The energy of the saddle less that of the adsorbed complex. The path itself starts 0.05 eV above the latter, and no barrier between those two was calculated.", "eV": {"r²SCAN+rVV10": 0.98, "CCSD(T) on a cluster": 1.35, "HSE06-D3(BJ)": 1.21, "rev-vdW-DF2": 0.89, "RPBE": 0.97, "ωB97M-V on a cluster": 1.34}, "agreement": "The slab's 3 methods with dispersion span 0.32 eV, or 33% of r²SCAN+rVV10's value.", "zero_point_term_to_add_eV": {"r²SCAN+rVV10": -0.1}}, {"quantity": "saddle's energy from the gas", "definition": "The energy of the saddle less that of the reactants apart. It's negative where the saddle lies below the gas's level.", "eV": {"r²SCAN+rVV10": 0.8, "CCSD(T) on a cluster": 1.2, "HSE06-D3(BJ)": 1.04, "rev-vdW-DF2": 0.72, "RPBE": 1.05, "ωB97M-V on a cluster": 1.19}, "agreement": "The slab's 3 methods with dispersion agree on the sign, and span 0.32 eV, or 40% of r²SCAN+rVV10's value. RPBE, without dispersion, has the same sign as r²SCAN+rVV10.", "zero_point_term_to_add_eV": {"r²SCAN+rVV10": -0.08}}, {"quantity": "reverse barrier", "definition": "The energy of the saddle less that of the path's end.", "eV": {"r²SCAN+rVV10": 1.03, "CCSD(T) on a cluster": 1.33, "HSE06-D3(BJ)": 1.09, "rev-vdW-DF2": 0.68, "RPBE": 0.82, "ωB97M-V on a cluster": 1.27}, "agreement": "The slab's 3 methods with dispersion span 0.41 eV, or 40% of r²SCAN+rVV10's value.", "zero_point_term_to_add_eV": {"r²SCAN+rVV10": 0.08}}, {"quantity": "largest rise", "definition": "Each method's own largest rise from one state to a later one, between the reactants and the products, among the states that it calculated. In r²SCAN+rVV10 it's from the adsorbed complex to the saddle.", "eV": {"r²SCAN+rVV10": 0.98, "CCSD(T) on a cluster": 1.35, "HSE06-D3(BJ)": 1.21, "rev-vdW-DF2": 0.89, "RPBE": 1.05, "ωB97M-V on a cluster": 1.34}, "agreement": "The slab's 3 methods with dispersion span 0.32 eV, or 33% of r²SCAN+rVV10's value.", "zero_point_term_to_add_eV": {"r²SCAN+rVV10": -0.1}}, {"quantity": "adsorption energy", "definition": "The energy of the adsorbed complex less that of the reactants apart. It's negative where the gas binds, before it reacts. Only places near the reacting sites were searched.", "eV": {"r²SCAN+rVV10": -0.18, "CCSD(T) on a cluster": -0.15, "HSE06-D3(BJ)": -0.17, "rev-vdW-DF2": -0.17, "RPBE": 0.08, "ωB97M-V on a cluster": -0.15}, "agreement": "The slab's 3 methods with dispersion agree on the sign, and span 0.01 eV, or 6% of r²SCAN+rVV10's value. RPBE, without dispersion, has the opposite sign to r²SCAN+rVV10.", "zero_point_term_to_add_eV": {"r²SCAN+rVV10": 0.01}}, {"quantity": "reaction energy", "definition": "The energy of the products apart less that of the reactants apart. It's negative where the step releases energy. The surface after was relaxed from this path's end, and may not be in its lowest form.", "eV": {"r²SCAN+rVV10": -0.11, "CCSD(T) on a cluster": -0.01, "HSE06-D3(BJ)": 0.09, "rev-vdW-DF2": 0.18, "RPBE": 0.17, "ωB97M-V on a cluster": 0.05}, "agreement": "The slab's 3 methods with dispersion disagree on the sign, and span 0.29 eV, or 264% of r²SCAN+rVV10's value. RPBE, without dispersion, has the opposite sign to r²SCAN+rVV10. ωB97M-V on a cluster has the opposite sign to r²SCAN+rVV10.", "zero_point_term_to_add_eV": {"r²SCAN+rVV10": -0.19}}, {"quantity": "reaction energy before anything leaves", "definition": "The energy of the path's end less that of the reactants apart.", "eV": {"r²SCAN+rVV10": -0.23, "CCSD(T) on a cluster": -0.14, "HSE06-D3(BJ)": -0.05, "rev-vdW-DF2": 0.04, "RPBE": 0.22, "ωB97M-V on a cluster": -0.08}, "agreement": "The slab's 3 methods with dispersion disagree on the sign, and span 0.27 eV, or 117% of r²SCAN+rVV10's value. RPBE, without dispersion, has the opposite sign to r²SCAN+rVV10.", "zero_point_term_to_add_eV": {"r²SCAN+rVV10": -0.16}}, {"quantity": "desorption energy of what leaves", "definition": "The energy of the products apart less that of the path's end. It includes the surface's relaxation afterwards, and no barrier to it was searched for.", "eV": {"r²SCAN+rVV10": 0.12, "CCSD(T) on a cluster": 0.13, "HSE06-D3(BJ)": 0.14, "rev-vdW-DF2": 0.14, "RPBE": -0.05, "ωB97M-V on a cluster": 0.13}, "agreement": "The slab's 3 methods with dispersion agree on the sign, and span 0.02 eV, or 17% of r²SCAN+rVV10's value. RPBE, without dispersion, has the opposite sign to r²SCAN+rVV10.", "zero_point_term_to_add_eV": {"r²SCAN+rVV10": -0.03}}], "rate_constants": {"about": "log₁₀ of rates in s⁻¹ over one saddle at one site, by harmonic transition-state theory. Each takes its method's energies, and r²SCAN+rVV10's quantum vibrations of the atoms that the zero-point terms cover, with those under 50 cm⁻¹ raised to that. The spread is that of the methods with dispersion. It isn't the whole error, since tunnelling, other paths, anharmonic motion and the other atoms' entropy are left out. None is given where a barrier is too low for the theory, or from a molecule that the method binds by under 3kT. They haven't been checked against measurements, and aren't rates of growth or etching.", "tables": [{"of": "From the gas over the saddle. It's for a free site and an ideal gas at 1 Torr, and holds while adsorbed molecules mostly desorb again. None is given where they would mostly fill the site.", "rates": [{"celsius": 25, "log10_per_second": {"r²SCAN+rVV10": -9.4, "CCSD(T) on a cluster": -16.1, "HSE06-D3(BJ)": -13.6, "rev-vdW-DF2": -8.1, "RPBE": -13.7, "ωB97M-V on a cluster": -16.1}, "spread_in_decades": 8.0}, {"celsius": 250, "log10_per_second": {"r²SCAN+rVV10": -3.7, "CCSD(T) on a cluster": -7.5, "HSE06-D3(BJ)": -6.1, "rev-vdW-DF2": -2.9, "RPBE": -6.1, "ωB97M-V on a cluster": -7.5}, "spread_in_decades": 4.6}, {"celsius": 600, "log10_per_second": {"r²SCAN+rVV10": -0.4, "CCSD(T) on a cluster": -2.7, "HSE06-D3(BJ)": -1.8, "rev-vdW-DF2": 0.1, "RPBE": -1.8, "ωB97M-V on a cluster": -2.7}, "spread_in_decades": 2.8}]}, {"of": "From the adsorbed complex over the saddle. The molecule can desorb instead, so this doesn't rank gases by how readily they react.", "rates": [{"celsius": 25, "log10_per_second": {"r²SCAN+rVV10": -2.9, "CCSD(T) on a cluster": -9.2, "HSE06-D3(BJ)": -6.9, "rev-vdW-DF2": -1.4, "RPBE": null, "ωB97M-V on a cluster": -9.1}, "spread_in_decades": 7.8}, {"celsius": 250, "log10_per_second": {"r²SCAN+rVV10": 3.6, "CCSD(T) on a cluster": 0.1, "HSE06-D3(BJ)": 1.4, "rev-vdW-DF2": 4.5, "RPBE": null, "ωB97M-V on a cluster": null}}]}, {"of": "Backwards from the path's end over the saddle. The molecule can desorb instead, so this doesn't rank gases by how readily they react.", "rates": [{"celsius": 25, "log10_per_second": {"r²SCAN+rVV10": -6.6, "CCSD(T) on a cluster": -11.7, "HSE06-D3(BJ)": -7.6, "rev-vdW-DF2": -0.7, "RPBE": null, "ωB97M-V on a cluster": -10.7}, "spread_in_decades": 11.0}]}]}, "notes": ["A separate search over sites and conformers found no product of this equation alone that lies more than 0.05 eV below this path's."], "states": {"about": "All of these are r²SCAN+rVV10's, unless a key names another method. An atom's number is its place in the cell, and a bonded neighbour is any atom within about 1.3 times the sum of the covalent radii, which at a saddle can be a mere contact. Energies count from the surface before the step, with any arriving gas far away. An imaginary wavenumber is from DFT's curvature along a direction that the optimiser's model gave, so its size is roughly a lower limit. Stiff vibrations are the harmonic ones above 1300 cm⁻¹, of the atoms around the reacting bonds alone. An atom's moment is that within its Voronoi cell. A slab's gap and edges are those of the whole thin slab at its k-points, surface states and underside included, so they aren't the material's own. Those points omit Γ, so they can overstate even the slab's gap, and serve only to compare states. Where a molecule has no bound empty level, its LUMO is a state of its box. The dipole is the whole cell's, and is positive where its positive end is on top. Bader's charges are left out where their basins were doubtful, and on a slab with covalent bonds between like atoms, where their signs can mislead. Hirshfeld's are on another scale, and are usually several times smaller. ", "in_order": [{"state": "the surface before the step", "is": "a minimum", "stiff_vibrations_per_cm": [2063, 2066], "bonded_neighbours_Å": {"Ge49": "Ge57 2.43, Ge55 2.43, Ge45 2.44"}, "hirshfeld_charges_e": {"Ge49": 0.01}, "moments_muB": {"cell": 1.0, "Ge49": 0.57}, "gap_eV": {"r²SCAN+rVV10": 0.81, "HSE06-D3(BJ)": 1.14}, "band_edges_from_the_vacuum_eV": {"r²SCAN+rVV10": {"highest_filled": -4.88, "lowest_empty": -4.07}, "HSE06-D3(BJ)": {"highest_filled": -5.04, "lowest_empty": -3.9}}, "dipole_e_Å": -0.03}, {"state": "the arriving gas", "is": "a molecule of CH₃F", "lengths_Å": {"F88–C84": 1.39}, "stiff_vibrations_per_cm": [1467, 1481, 1483, 3018, 3108, 3110], "bonded_neighbours_Å": {"C84": "H87 1.09, H85 1.09, H86 1.09, F88 1.39", "F88": "C84 1.39"}, "hirshfeld_charges_e": {"C84": 0.0, "F88": -0.14}, "homo_lumo_gap_eV": {"r²SCAN+rVV10": 8.3, "HSE06-D3(BJ)": 9.04}}, {"state": "the adsorbed complex", "is": "a minimum off the path, the lowest that was found with the gas whole, which may lie at another site", "energy_eV": -0.18, "lengths_Å": {"F88–C84": 1.39, "F88–Ge50": 3.31, "F88–Ge58": 3.63}, "stiff_vibrations_per_cm": [1465, 1473, 1476, 2065, 2068, 3010, 3099, 3112], "bonded_neighbours_Å": {"Ge50": "H73 1.55, Ge58 2.43, Ge56 2.43, Ge46 2.45", "Ge58": "H81 1.55, Ge52 2.43, Ge50 2.43, Ge39 2.44", "C84": "H86 1.09, H85 1.09, H87 1.09, F88 1.39", "F88": "C84 1.39"}, "hirshfeld_charges_e": {"Ge50": 0.06, "Ge58": 0.06, "C84": 0.0, "F88": -0.12}, "moments_muB": {"cell": 1.0, "Ge49": 0.53}, "gap_eV": {"r²SCAN+rVV10": 0.77, "HSE06-D3(BJ)": 1.1}, "dipole_e_Å": 0.09}, {"state": "the path's start", "is": "a minimum", "energy_eV": -0.13, "lengths_Å": {"Ge49–F88": 3.75, "F88–C84": 1.39}}, {"state": "the saddle", "is": "a saddle", "energy_eV": 0.8, "lengths_Å": {"Ge49–F88": 2.06, "F88–C84": 1.76}, "angles_deg": {"C84–F88–Ge49": 176}, "imaginary_wavenumber_per_cm": 662, "stiff_vibrations_per_cm": [1415, 1418, 2057, 2061, 3099, 3264, 3268], "bonded_neighbours_Å": {"Ge49": "F88 2.06, Ge55 2.43, Ge57 2.43, Ge45 2.44", "C84": "H85 1.08, H87 1.08, H86 1.08, F88 1.76", "F88": "C84 1.76, Ge49 2.06"}, "hirshfeld_charges_e": {"Ge49": 0.1, "C84": -0.03, "F88": -0.17}, "moments_muB": {"cell": 1.0, "C84": 0.31, "Ge49": 0.27}, "gap_eV": {"r²SCAN+rVV10": 0.88, "HSE06-D3(BJ)": 1.12}, "dipole_e_Å": 0.19}, {"state": "the path's end", "is": "a minimum", "energy_eV": -0.23, "lengths_Å": {"Ge49–F88": 1.78, "F88–C84": 3.31}, "stiff_vibrations_per_cm": [1381, 1390, 2072, 2075, 3095, 3278, 3286], "bonded_neighbours_Å": {"Ge49": "F88 1.78, Ge55 2.44, Ge57 2.44, Ge45 2.44", "C84": "H85 1.08, H86 1.08, H87 1.08", "F88": "Ge49 1.78"}, "hirshfeld_charges_e": {"Ge49": 0.18, "C84": -0.11, "F88": -0.24}, "moments_muB": {"cell": 1.0, "C84": 0.7}, "gap_eV": {"r²SCAN+rVV10": 2.12, "HSE06-D3(BJ)": 2.47}, "dipole_e_Å": -0.17}, {"state": "the surface after the step", "is": "a minimum", "lengths_Å": {"Ge49–F88": 1.78}, "stiff_vibrations_per_cm": [2069, 2075], "bonded_neighbours_Å": {"Ge49": "F88 1.78, Ge45 2.44, Ge57 2.44, Ge55 2.44", "F88": "Ge49 1.78"}, "hirshfeld_charges_e": {"Ge49": 0.18, "F88": -0.25}, "gap_eV": {"r²SCAN+rVV10": 2.13, "HSE06-D3(BJ)": 2.48}, "band_edges_from_the_vacuum_eV": {"r²SCAN+rVV10": {"highest_filled": -5.18, "lowest_empty": -3.05}, "HSE06-D3(BJ)": {"highest_filled": -5.35, "lowest_empty": -2.88}}, "dipole_e_Å": -0.17}, {"state": "the leaving gas", "is": "a molecule of CH₃", "stiff_vibrations_per_cm": [1391, 1395, 3104, 3291, 3291], "bonded_neighbours_Å": {"C84": "H86 1.08, H85 1.08, H87 1.08"}, "hirshfeld_charges_e": {"C84": -0.12}, "moments_muB": {"molecule": 1.0, "C84": 0.73}, "homo_lumo_gap_eV": {"r²SCAN+rVV10": 3.83, "HSE06-D3(BJ)": 4.4}}]}, "structures": {"about": "Positions in Å of the reacting groups and the atoms that hold them, with the vacuum along +z. The minima and saddles are r²SCAN+rVV10's. The slab is periodic in its plane, so two bonded atoms may be printed a cell apart.", "the path's start": "Ge45 6.00 0.01 13.26; Ge49 6.00 1.40 15.27; Ge55 4.01 2.80 15.23; Ge57 8.00 2.80 15.23; C84 5.80 -2.25 18.84; H85 4.75 -2.34 19.13; H86 6.44 -2.15 19.73; H87 6.11 -3.11 18.25; F88 5.95 -1.10 18.07", "the saddle": "Ge45 6.00 -0.01 13.24; Ge49 6.00 1.42 15.22; Ge55 4.00 2.81 15.22; Ge57 8.00 2.81 15.22; C84 5.89 -0.69 18.40; H85 4.86 -0.52 18.67; H86 6.64 -0.18 18.98; H87 6.14 -1.67 18.04; F88 5.97 0.23 16.90", "the path's end": "Ge45 6.00 -0.03 13.20; Ge49 6.00 1.46 15.13; Ge55 3.98 2.81 15.22; Ge57 8.02 2.81 15.23; C84 6.64 -2.07 18.67; H85 5.79 -1.61 18.19; H86 7.46 -1.45 19.01; H87 6.67 -3.14 18.83; F88 5.98 0.37 16.54"}, "run_times": ["search for the step's paths with the learned potential PET-MAD and D3(BJ) (88 atoms): 1,716 s on 16 vCPUs (Intel Xeon).", "starts for a second search with the learned potential PET-MAD and D3(BJ) (88 atoms): 195 s on 8 vCPUs (Intel Xeon).", "searches for saddles and their ends with a learned potential, and not DFT (88 atoms): 40 s on one shared H100.", "single points on a second search's paths with the learned potential PET-MAD and D3(BJ) (88 atoms): 57 s on 4 vCPUs (AMD EPYC).", "search for the lowest product with the learned potential PET-MAD and D3(BJ) (88 atoms): 188 s on 16 vCPUs (AMD EPYC).", "first guesses at the step's saddles with the learned potential PET-MAD and D3(BJ) (88 atoms): 335 s on 16 vCPUs (AMD EPYC).", "relaxations with a learned potential, and not DFT (84 atoms): 8 s on one shared H100.", "checks of the proposed structures with the learned potential PET-MAD and D3(BJ) (88 atoms): 22 s on 8 vCPUs (Intel Xeon).", "single points of a molecule or a capped cluster in HSE06-D3(BJ), ωB97M-V, r²SCAN+rVV10, in a triple-zeta basis, in PySCF, 7 runs (4 to 18 atoms): 17 to 397 s each on 8 vCPUs (AMD EPYC, Intel Xeon).", "CCSD(T) of a molecule or a capped cluster in a triple-zeta basis, with MP2 in a quadruple-zeta one, in PySCF, 2 runs (13 to 14 atoms): 605 to 1,301 s each on 16 vCPUs (AMD EPYC).", "CCSD(T) of a molecule or a capped cluster in a triple-zeta basis, with MP2 in a quadruple-zeta one, in PySCF, 2 runs (4 to 5 atoms): 12 to 13 s each on 8 vCPUs (AMD EPYC).", "CCSD(T) of a molecule or a capped cluster in a triple-zeta basis, with MP2 in a quadruple-zeta one, in PySCF, 3 runs (18 atoms): 4,281 to 4,880 s each on 32 vCPUs (Intel Xeon)."]}